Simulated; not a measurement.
{"material": "amorphous Si₈₈Ti₇Al₅ oxide", "family": "silicate glasses and oxynitrides", "design": {"base": "Si", "second": "Al", "second_percent": 5, "third": "Ti", "third_percent": 7, "fourth": null, "fourth_percent": 0, "nitrogen": 0}, "nominal_atomic_percent": {"Al": 1.68, "O": 66.39, "Si": 29.58, "Ti": 2.35}, "method": "One cell of this glass, which learned potentials quenched from the melt and DFT then relaxed. One cell's values scatter about the glass's. Springs kept the hot anions from pairing. So fast a quench leaves more disorder than a real glass has, and the composition may really crystallise or unmix. VASP then calculated the cells in r²SCAN+rVV10 at one k-point, without spin. A learned potential proposes how the ions follow a strain or a field, and directions in which it slides are pinned. That can leave one cell's modulus a fifth too high. The moduli are Voigt's averages, an upper bound. Neighbours are counted within 1.32 times the cation's usual distance to its three nearest anions, and their means are over the cations. The mean bond length averages each kind of bond's median. The formation energy is from the elements' crystals and molecules, with no correction. The electrons' responses are plain r²SCAN's. The spectrum is of independent electrons on a finer mesh, with the empty bands raised by HSE06's shift. Tauc's line is fitted where α is 30,000 to 100,000 per cm, and no gap is given where it ends well below the cells' lowest transitions. The index is at 633 nm, from ε∞ in a finite field, with that spectrum's dispersion.", "check_against_measurements": {"summary": "Against measurements on dense films and bulk glasses of oxides and oxynitrides, this method's mean error, and its root-mean-square error in a change, were: density 1% low and 5% (45 cases); Young's modulus 18% low and 21% (29 cases); index 1% high and 3% (34 cases); dielectric constant κ 3% low and 37% (76 cases); Tauc gap 13% low and 23% (31 cases, and 1 with no value). Over amorphous materials of all sorts, they were 1% high and 2% for 50 bond lengths, and 1% high and 13% for 53 coordination numbers. No formation energy or thermal conductivity was compared.", "properties": {"density": {"bar": "met", "least_change_taken_as_resolved": "12%"}, "Young's modulus": {"bar": "missed, with an error in a change of 21% (23% among films), against a bar of 11% and 64% for predicting no change", "least_change_taken_as_resolved": "26%"}, "refractive index": {"bar": "missed, with an error in a change of 4.1% among films, against a bar of 3.5% and 19% for predicting no change", "least_change_taken_as_resolved": "7%"}, "dielectric constant κ": {"bar": "missed, with an error in a change of 37% (45% among films), against a bar of 15% and 90% for predicting no change", "least_change_taken_as_resolved": "57%"}, "Tauc gap": {"bar": "missed, with an error in a change of 23%, against a bar of 9% and 39% for predicting no change", "least_change_taken_as_resolved": "26%"}, "mean bond length": {"bar": "missed, with an error in a change of 2.7% among films, against a bar of 2% and 22% for predicting no change", "least_change_taken_as_resolved": "4%"}, "mean coordination number": {"bar": "missed, with an error in a change of 13% (15% among films), against a bar of 10% and 69% for predicting no change", "least_change_taken_as_resolved": "17%"}}}, "atoms_in_the_cell": {"Al": 2, "O": 67, "Si": 30, "Ti": 2}, "density_g_per_cm3": 2.373, "youngs_modulus_gpa": 68.196, "mean_coordination": 4.029, "mean_bond_length_angstrom": 1.64, "formation_energy_ev_per_atom": -2.977, "bulk_modulus_gpa": 41.089, "shear_modulus_gpa": 27.872, "failures": [], "structure_from_the_learned_potential": {"cubic_cell_side_angstrom": 11.365, "positions_angstrom": {"Al": [[5.177, 3.995, 5.743], [0.606, 10.965, 3.875]], "O": [[3.268, 8.343, 1.77], [4.711, 8.102, 6.444], [3.301, 1.292, 6.358], [8.382, 6.831, 1.052], [7.434, 10.15, 3.871], [3.016, 7.665, 4.37], [8.882, 0.82, 1.371], [5.828, 11.078, 10.251], [6.699, 6.779, 7.646], [1.585, 7.958, 8.882], [6.158, 3.127, 9.093], [4.368, 6.901, 10.896], [5.873, 9.011, 8.609], [1.536, 3.084, 5.396], [2.823, 5.633, 9.09], [11.226, 4.916, 10.886], [3.606, 10.19, 9.197], [8.037, 6.3, 5.541], [9.074, 5.297, 7.74], [5.733, 0.003, 1.664], [5.525, 3.847, 4.037], [7.091, 5.745, 3.125], [2.614, 6.61, 6.706], [2.017, 10.0, 3.516], [10.462, 1.943, 5.544], [5.317, 11.338, 7.573], [1.556, 2.98, 10.545], [11.041, 3.847, 3.889], [8.317, 8.381, 10.327], [1.717, 9.625, 10.901], [1.684, 2.638, 7.927], [10.281, 0.631, 7.786], [5.274, 0.343, 4.855], [10.56, 10.488, 2.94], [8.663, 0.702, 10.058], [9.491, 6.715, 3.426], [10.675, 11.139, 0.284], [0.253, 5.752, 1.983], [3.573, 0.061, 0.159], [0.38, 5.869, 8.062], [2.267, 5.627, 0.313], [4.726, 6.049, 2.353], [0.797, 1.322, 3.597], [3.773, 2.153, 9.367], [9.268, 4.552, 2.055], [0.359, 7.451, 11.243], [5.418, 2.017, 0.035], [9.64, 7.719, 8.085], [5.712, 2.266, 6.49], [4.888, 5.898, 5.095], [3.695, 3.889, 6.595], [10.568, 6.562, 5.911], [1.715, 0.556, 9.642], [6.856, 4.241, 6.845], [0.137, 10.867, 5.583], [9.288, 8.672, 5.09], [8.754, 9.482, 1.301], [8.567, 10.166, 8.409], [10.32, 2.383, 10.739], [7.071, 9.145, 6.268], [0.179, 3.209, 1.456], [4.43, 4.338, 10.713], [10.773, 9.307, 9.665], [4.69, 9.396, 3.524], [6.339, 8.386, 0.906], [8.852, 11.173, 5.812], [7.868, 1.581, 7.788]], "Si": [[3.129, 8.911, 3.307], [0.758, 8.581, 10.156], [9.656, 1.013, 11.288], [3.761, 7.068, 5.652], [5.575, 5.375, 3.54], [6.125, 8.257, 7.212], [10.351, 0.437, 6.15], [6.768, 2.72, 7.675], [4.835, 0.842, 6.302], [10.862, 4.347, 2.391], [2.641, 10.8, 10.35], [9.367, 7.083, 4.966], [7.694, 5.693, 6.988], [5.169, 10.419, 8.918], [9.745, 10.74, 1.622], [8.179, 9.815, 5.276], [10.32, 6.36, 7.503], [1.87, 6.535, 8.144], [2.556, 2.751, 6.56], [0.284, 2.484, 4.554], [4.944, 2.928, 10.166], [0.691, 5.989, 0.442], [8.846, 0.421, 8.49], [2.142, 2.079, 9.355], [9.297, 8.905, 9.147], [0.139, 3.349, 11.216], [3.445, 5.606, 10.578], [7.943, 8.318, 0.547], [8.517, 5.946, 2.387], [5.17, 0.418, 0.223]], "Ti": [[5.816, 10.755, 3.39], [4.749, 7.491, 1.187]]}}, "structure_relaxed_by_dft": {"cubic_cell_side_angstrom": 11.304, "positions_angstrom": {"Al": [[5.142, 3.961, 5.683], [0.646, 10.94, 3.872]], "O": [[3.126, 8.294, 1.712], [4.678, 8.084, 6.374], [3.242, 1.305, 6.337], [8.267, 6.765, 1.012], [7.421, 10.086, 3.828], [2.957, 7.622, 4.331], [8.85, 0.789, 1.399], [5.814, 11.001, 10.226], [6.631, 6.708, 7.58], [1.571, 7.917, 8.856], [6.139, 3.124, 9.007], [4.369, 6.928, 10.838], [5.855, 8.939, 8.562], [1.528, 3.143, 5.377], [2.833, 5.608, 9.051], [11.176, 4.894, 10.85], [3.59, 10.088, 9.194], [7.997, 6.275, 5.486], [9.021, 5.222, 7.671], [5.715, 0.028, 1.688], [5.393, 3.798, 3.963], [7.025, 5.656, 3.097], [2.586, 6.579, 6.668], [2.089, 10.021, 3.53], [10.416, 1.956, 5.565], [5.263, 11.277, 7.564], [1.579, 2.96, 10.538], [10.927, 3.863, 3.904], [8.243, 8.329, 10.252], [1.68, 9.593, 10.88], [1.65, 2.685, 7.91], [10.247, 0.615, 7.784], [5.154, 0.209, 4.847], [10.562, 10.416, 2.937], [8.596, 0.687, 10.021], [9.421, 6.665, 3.366], [10.643, 11.072, 0.279], [0.264, 5.735, 2.004], [3.555, 0.088, 0.178], [0.379, 5.812, 8.038], [2.281, 5.63, 0.332], [4.67, 6.068, 2.313], [0.793, 1.361, 3.599], [3.769, 2.168, 9.311], [9.21, 4.505, 2.002], [0.328, 7.426, 11.203], [5.427, 2.026, 0.036], [9.564, 7.647, 8.017], [5.673, 2.216, 6.405], [4.851, 5.873, 5.044], [3.696, 3.893, 6.596], [10.534, 6.487, 5.856], [1.719, 0.558, 9.566], [6.808, 4.196, 6.745], [0.193, 10.832, 5.58], [9.293, 8.622, 5.043], [8.765, 9.382, 1.3], [8.496, 10.103, 8.339], [10.267, 2.368, 10.705], [7.059, 9.075, 6.217], [0.198, 3.195, 1.485], [4.457, 4.353, 10.676], [10.691, 9.261, 9.6], [4.724, 9.196, 3.372], [6.294, 8.429, 0.906], [8.837, 11.11, 5.776], [7.832, 1.557, 7.72]], "Si": [[3.1, 8.849, 3.254], [0.735, 8.55, 10.116], [9.601, 0.996, 11.243], [3.723, 7.034, 5.608], [5.492, 5.335, 3.483], [6.091, 8.202, 7.155], [10.326, 0.439, 6.149], [6.727, 2.687, 7.589], [4.763, 0.805, 6.277], [10.793, 4.338, 2.394], [2.621, 10.746, 10.315], [9.342, 7.031, 4.91], [7.645, 5.642, 6.92], [5.146, 10.337, 8.9], [9.73, 10.655, 1.626], [8.17, 9.751, 5.237], [10.268, 6.289, 7.45], [1.861, 6.499, 8.116], [2.532, 2.783, 6.55], [0.273, 2.518, 4.56], [4.946, 2.941, 10.107], [0.701, 5.975, 0.462], [8.793, 0.41, 8.453], [2.14, 2.088, 9.316], [9.226, 8.842, 9.075], [0.153, 3.328, 11.183], [3.463, 5.615, 10.536], [7.884, 8.275, 0.533], [8.434, 5.884, 2.343], [5.154, 0.435, 0.239]], "Ti": [[5.782, 10.637, 3.37], [4.699, 7.537, 1.193]]}}, "run_times": ["melt and quench on the learned potential PET-MAD-S 1.6 (with VASP's single points, to correct its pressure), 5 runs (101 atoms): 4,836 to 6,852 s each on 4 vCPUs (AMD EPYC).", "r²SCAN+rVV10 relaxation in VASP, 6 runs (99 to 101 atoms): 394 to 4,076 s each on 16 vCPUs (AMD EPYC, Intel Xeon).", "r²SCAN response to a field in VASP, 4 runs (101 atoms): 1,915 to 2,128 s each on 16 vCPUs (AMD EPYC).", "r²SCAN+rVV10 force constants in VASP, 4 runs (101 atoms): 514 to 900 s each on 16 vCPUs (AMD EPYC).", "r²SCAN+rVV10 elastic constants in VASP, 5 runs (99 to 101 atoms): 1,132 to 1,832 s each on 16 vCPUs (AMD EPYC).", "HSE06 levels in VASP, 4 runs (101 atoms): 142 to 343 s each on 16 vCPUs (AMD EPYC).", "r²SCAN optical spectrum in VASP, 4 runs (101 atoms): 359 to 720 s each on 16 vCPUs (AMD EPYC, Intel Xeon).", "r²SCAN response to a field in VASP (again, by damped steps, as the Born charges had missed their sum rule), 2 runs (101 atoms): 1,869 to 2,246 s each on 16 vCPUs (AMD EPYC).", "r²SCAN+rVV10 elastic constants in VASP, with no result: 1,320 s on 16 vCPUs (AMD EPYC).", "melt and quench on the learned potential PET-MAD-S 1.6 (99 atoms): 7,884 s on 4 vCPUs (AMD EPYC)."]}